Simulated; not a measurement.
{"formula": "Rb4CdPu3O12", "space_group": "Im-3m", "property": "refractive index and optical absorption", "method": {"name": "r²SCAN by independent particles, moved to HSE06's gap, without excitons, local fields, phonons or spin–orbit coupling", "program": "dft", "known_error": "In our test on PbTe, whose gap spin–orbit coupling nearly closes, this method falsely made it a solar cell of 28% efficiency."}, "notes": ["Spin–orbit coupling, which is left out, splits a partly filled f shell, and may change the gap and this spectrum markedly.", "The onsets share the error of HSE06's gap. We have no test on such magnets, and in our tests on four magnetic dioxides of actinides HSE06 missed the measured gap by 0.3 eV on average.", "Coordinates of k are in the reciprocal axes of the conventional cell.", "The remaining notes are on the crystal's structure and ground state.", "A partly filled 5f shell has several states in r²SCAN, and a calculation can end in one that is up to 0.1 eV per atom above the lowest, with another gap and another ranking of the magnetic orders.", "r²SCAN puts the filled 5f levels of plutonium too high and the empty ones too low, so the real gap may be much wider than r²SCAN's, as it was by 1.5 to 2 eV in our tests of three dioxides.", "The ground state's two gaps alone don't show whether spin–orbit coupling has inverted the bands.", "With spin–orbit coupling a gap in r²SCAN is usually too narrow, unless the bands are inverted, so it needn't be nearer the real one than the gap without.", "r²SCAN can choose the wrong magnetic order, or give one to a crystal that really has none."], "caution": "Some of these results are doubtful; see the notes after them.", "structure": {"cell": {"a": 8.559}, "sites": [["Rb", "8c", 0.25, 0.25, 0.25], ["Cd", "2a", 0, 0, 0], ["Pu", "6b", 0, 0.5, 0.5], ["O", "12d", 0.25, 0, 0.5], ["O", "12e", 0.275, 0, 0]], "relaxed_in": "r²SCAN", "starting_structure": "a calculated one from the Alexandria database"}, "values": {"refractive_index_at_long_wavelengths": 2.36, "electronic_permittivity": 5.57, "refractive_index_at_589_nm": 3.52, "abbe_number": null, "onset_of_direct_absorption_at_1_per_μm_eV": 2.05, "onset_above_band_gap_eV": 0.05, "onset_of_direct_absorption_at_10_per_μm_eV": 2.08, "direct_absorption_at_589_nm_per_μm": 14, "efficiency_of_an_ideal_solar_cell_0.5_μm_thick_by_direct_absorption_percent": 20.2}, "ground_state": {"method": "r²SCAN", "program": "dft", "energy_above_hull_meV_per_atom": 11, "magnetic_order": "ferromagnetic"}, "notes_on_the_results": {"notes": ["Spin–orbit coupling takes much of r²SCAN's gap, so this spectrum, which lacks it, may be far from the real one.", "Every transition is moved up by 1.49 eV, which makes the least direct gap 2.05 eV, as in HSE06. The band gap in HSE06 is 2.00 eV, and without phonons nothing is absorbed between the two. The calculated cell is nearly 4 copies of a smaller one, whose bands it folds together, so the least direct gap here may be an indirect gap of that smaller cell.", "The transition across r²SCAN's least direct gap, at a point near k = (0.5, 0.5, 0.27) in this cell's folded zone, is weak: its Kane energy 2|p|²/m is 0.08 eV, as a mean over polarisations. The first transition at that point whose mean Kane energy is 1 eV or more lies 2.82 eV higher. But absorption is strong just above that gap, so the transition across the least direct gap doesn't describe the edge.", "Up to 9 eV, the mean ε₂, smoothed by 0.1 eV, has 5 peaks, of which the lowest in energy and the most prominent are 6.9 at 2.3 eV, 2.2 at 3.7 eV, 3.8 at 5.0 eV and 5.9 at 6.7 eV.", "Light of 589 nm lies above the direct gap, so the index there is the real part of a complex one, which we haven't tested and which can change fast with the wavelength. The index doesn't rise from 656 nm to 486, where it is 2.86 and 2.18, so it has no Abbe number.", "Sunlight (AM1.5G) offers 14.6 mA/cm² above the band gap of 2.00 eV, of which a film 500 nm thick on a mirror, with no reflection at its front, absorbs 12.9 by direct transitions. With only the radiative loss of a perfect absorber with that gap, a film's efficiency would be 20.2%. That is as uncertain as the absorption near the edge.", "The shift exceeds the gap that it corrects, so the strength of the absorption near the edge is uncertain. Where that absorption is strong, the index is uncertain too, even at long wavelengths. In a magnet one shift for all transitions is crude, and those within an ion's own shell, which colour many such crystals, are missing. With Pu, spin–orbit coupling could lower the edge by anything from almost nothing to about 1.2 eV, and no value from this spectrum is corrected for that. If p, d or f levels of Pu form a band edge, spin–orbit coupling mixes them, which can brighten a weak or forbidden transition, though not one that parity forbids. r²SCAN misplaces the f levels of Pu, so the transitions from or to them are unreliable.", "The remaining notes are on the crystal's structure and ground state.", "The ground state's moments on plutonium are the spins alone, without the orbital moments that spin–orbit coupling brings. The real moments on plutonium, and their order, may be quite different, or they may vanish."]}, "run_times": {"this_property": ["HSE06 single point with band energies, 2 runs (20 atoms, 3×3×3 k-mesh, bands at 4 k-points, spin-polarised): 2.4 to 3.6 min each on 16 vCPUs (Intel Xeon).", "PBEsol+U single point, 2 runs (20 atoms, 2×2×2 k-mesh, spin-polarised): 16 to 17 s each on 4 vCPUs (Intel Xeon).", "PBEsol+U search for the lowest filling of the orbitals (20 atoms, 2×2×2 k-mesh, spin-polarised, light settings): 4.6 min on 4 vCPUs (Intel Xeon).", "r²SCAN single point with independent-particle optics, 2 runs (20 atoms, 256 k-points, spin-polarised): 30 s (1 k-point for the optics, 63 empty bands) and 4.9 min (101 empty bands, k·p interpolation between the k-points) on 16 vCPUs (AMD EPYC).", "Together these used 3.4 vCPU-hours."]}}